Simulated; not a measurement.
{"property": "adsorption energy", "adsorbate": "SiMe3Cl", "adsorbate_name": "chlorotrimethylsilane", "adsorbate_formula": "C3H9ClSi", "surface": "Mo(110), with half a layer of O in threefold hollows (2×1)", "series": ["Adsorption of trimethylsilyl compounds, Me3SiX, on Mo(110), with half a layer of O in threefold hollows (2×1), changing the group X", "Adsorption of SiMe3Cl on metals with adsorbed O, changing the metal, with its usual cover of O", "Adsorption of SiMe3Cl on the metals, nitrides and oxides that meet in selective deposition, changing the surface"], "definition": "The energy of the slab with one adsorbate, less those of the relaxed clean slab and the free adsorbate, so that a negative one means binding. It has no zero-point, thermal or spin–orbit term.", "method": "Plane-wave PAW DFT, with a dipole correction and Gaussian smearing of 0.2 eV, extrapolated to none. r²SCAN+rVV10 relaxed the slabs at a cutoff of 570 eV with a Γ-centred 3×3 mesh. rev-vdW-DF2 and vdW-DF2 each relaxed the lowest structure and its references again, with no search of its own (so a looser form may be lower in it) and with the slab scaled to its own lattice, at 510 eV (570 for vdW-DF2). The free adsorbate is in a box, at Γ with 0.01 eV of smearing, relaxed from a conformer that the learned potential OrbMol chose. The DFT code's cutoffs are the middle of a smooth edge, and its single points have its search for lower electronic states. The slab's runs have no spin.", "slab": "The slab was cut from the bulk crystal, with 4 atomic layers. The lowest 2 are held at the bulk's places. Its cell has 64 Mo and 8 O, and one adsorbate on one side, which is 0.89 per nm².", "search": "The learned potential PET-MAD with D3 and another learned potential proposed poses from 240 starts and 72 further moves. DFT took a few steps in 13 trials, and went on to relax 7. The search was for the whole molecule, and didn't look for its reactions, whose products may lie much lower. Starts were put in contact, so a barrier may lie between the gas and a structure here.", "known_errors": "This sort of face wasn't checked against measurements. On others r²SCAN+rVV10 mostly bound small adsorbates too strongly, with mean errors of 23% for atoms, radicals and CO on bare metals, 31% for other molecules there and 41% on bare conducting compounds. Against the RPA on its own structures, on Cu, Ru, Mo and TiN, r²SCAN+rVV10 bound molecules more strongly by 0.42 eV on average (44%, in 38 cases), and atoms and radicals by 0.45 eV (12%, in 17). rev-vdW-DF2 did so by 21% and 13%. In 70 random cases, two searches that were at least as thorough as this one differed by over 0.05 eV in five (by up to 1.2 eV, or about 50%), and in a sixth only one of them found a minimum with the molecule whole. So a lower structure is missed in a few per cent or more. In 25 cases, 1.3 to 2 times the area moved the energy by 0.02 eV on average (1%), and 0.19 at most. On ten metallic faces two more held layers moved CO's and O's energies by 0.06 eV on average (2%), and by 0.13 at most.", "notes": ["The pattern of O is borrowed from W(110)."], "adsorption_energy_eV": {"r²SCAN+rVV10": -0.73, "rev-vdW-DF2": -0.62, "vdW-DF2": -0.53}, "agreement": "The 3 functionals agree on the sign. They span 0.20 eV, or 27% of r²SCAN+rVV10's value.", "lower_product_from_another_start": {"about": "So in r²SCAN+rVV10 the whole adsorbate is at best metastable. The barrier to this wasn't calculated and may be high, and other products may lie lower.", "binding": "It is split into C3H9Si (bonded to the surface's O) and Cl (bonded to the surface's Mo). Within the adsorbate 1 Si–Cl bond opened.", "energy_from_the_same_zero_eV": {"r²SCAN+rVV10": -2.05, "rev-vdW-DF2": -1.79, "vdW-DF2": -1.46}}, "log10_of_the_desorption_rate_per_s": {"about": "Only an estimate, which takes the binding energy for the barrier. Its prefactor of 1e16 per second is assumed, and could be off by two or three powers of ten. Each 0.1 eV of error in the energy is about another, and r²SCAN+rVV10 mostly binds too strongly, so the true rate is probably higher, and may lie outside the range. A reaction may come first.", "150 °C": {"r²SCAN+rVV10": 7, "range_over_the_functionals": [7, 10]}, "300 °C": {"r²SCAN+rVV10": 10, "range_over_the_functionals": [10, 11]}}, "in_r²SCAN+rVV10": {"geometry": {"about": "A bond here is a distance within 0.4 Å of the sum of two covalent radii, or 0.3 Å with H.", "binding": "Its Cl is bonded to 1 Mo of the surface.", "bonds_to_the_surface": {"adsorbate Cl (which had bonds to 1 Si) to surface Mo (which had 1 O among its neighbours)": {"ang": [2.81], "bond_index_ICOBI": [0.15]}}, "height_of_its_lowest_Cl_over_the_outermost_O_ang": 1.54, "its_most_changed_bonds_free_and_adsorbed_ang": {"Si–Cl": [[2.081, 2.149]], "Si–C": [[1.859, 1.848], [1.859, 1.853], [1.859, 1.857]]}, "largest_move_in_the_slab_but_for_H_ang": {"O": 0.08}, "shortest_distance_to_its_periodic_images_ang": 6.41}, "parts_of_the_energy_eV": {"straining_the_slab": 0.07, "straining_the_adsorbate": 0.07, "between_its_periodic_images_without_the_slab": 0.0, "joining_the_two_in_those_shapes": -0.87}, "rVV10's_term_within_the_whole_eV": -0.47, "bader_charges_e": {"net_on_the_adsorbate's_atoms": 0.05, "at_its_closest_bonds_before_and_after": {"adsorbate Cl (which had bonds to 1 Si)": [-0.81, -0.77], "surface Mo (which had 1 O among its neighbours)": [0.37, 0.45]}}, "dipole_of_the_free_adsorbate_debye": 2.26, "work_function_clean_and_covered_eV": [5.17, 4.01], "d_band_centre_of_the_clean_site_from_the_fermi_level_eV": {"Mo": -0.37}, "other_relaxed_structures": [{"binding": "Its Cl is bonded to 1 Mo of the surface.", "closest_bonds": ["adsorbate Cl (which had bonds to 1 Si) to surface Mo (which had 1 O among its neighbours), 2.91 Å"], "energy_from_the_same_zero_eV": -0.67}], "structure": {"about": "In Å, from the slab's nearest atom, with z along the outward normal.", "cell_ang": [[10.891, 0.0, 0.0], [-3.63, 10.268, 0.0], [0.0, 0.0, 29.0]], "adsorbate": ["Si -1.31 -2.08 3.01", "C -2.51 -0.77 2.51", "H -2.62 -0.05 3.33", "H -2.16 -0.21 1.64", "H -3.50 -1.18 2.29", "C 0.45 -1.51 3.05", "H 0.60 -0.85 3.92", "H 1.14 -2.35 3.14", "H 0.70 -0.95 2.15", "C -1.82 -2.96 4.56", "H -1.15 -3.79 4.78", "H -1.80 -2.27 5.40", "H -2.83 -3.36 4.47", "Cl -1.45 -3.65 1.54"], "nearest_atoms_of_the_slab": ["O 0.00 0.00 0.00", "O 0.97 -2.52 0.01", "Mo -0.52 -3.41 -1.10", "O -4.55 -2.56 0.01", "Mo -1.42 -0.81 -1.21", "O -3.67 -5.15 -0.01", "Mo -3.12 -3.50 -1.11", "O -5.45 0.01 0.01", "Mo 1.43 -0.93 -1.13", "Mo -4.02 -0.93 -1.12", "Mo -2.33 1.74 -1.18", "O -0.92 2.57 0.01", "Mo -2.22 -6.08 -1.12", "O 1.80 -5.12 0.01"]}}, "as_the_other_functionals_relaxed_it": {"rev-vdW-DF2": {"lattice_longer_by_percent": 0.1, "bond_from_its_Cl_to_Mo_ang": 2.82}, "vdW-DF2": {"lattice_longer_by_percent": 2.7, "binding": "No atom of it is within bonding distance of the surface, and it has no ordinary hydrogen bond.", "distance_from_its_Cl_to_Mo_ang": 3.32}}, "orbital_levels_from_the_vacuum_eV": {"about": "An empty level within 1.2 eV of the vacuum is left out.", "r²SCAN+rVV10": {"free_adsorbate": {"highest_filled": -7.3}}}, "runs_below": "They are those on the slab with its adsorbate, and any that ran out of memory. The references' had like inputs, and are left out with their warnings. The first steps were stopped after six on purpose, which the DFT code can call a failure.", "run_times": ["relaxations with a learned potential, and not DFT, 2 runs (86 atoms): 3 to 32 s each on one shared H100.", "anneals by molecular dynamics, and relaxations with a learned potential, and not DFT (86 atoms): 46 s on one shared H100.", "search for poses with the learned potential PET-MAD-S 1.6.0 and D3 (86 atoms): 1,233 s on 16 vCPUs (AMD EPYC).", "r²SCAN+rVV10 first steps from several poses in the DFT code, 4 runs (86 atoms): 931 to 1,616 s each on 8 vCPUs (AMD EPYC).", "r²SCAN+rVV10 relaxation, 6 runs (86 atoms): 166 to 1,419 s each on 8 vCPUs (AMD EPYC, Intel Xeon).", "r²SCAN+rVV10 single point, 5 runs (86 atoms): 168 to 321 s each on 16 vCPUs (AMD EPYC).", "run in the DFT code that needed more memory, 3 runs: 105 to 353 s each on 8 vCPUs (AMD EPYC).", "rev-vdW-DF2 relaxation, 2 runs (86 atoms): 784 to 828 s each on 8 vCPUs (AMD EPYC).", "rev-vdW-DF2 single point, 2 runs (86 atoms): 58 s each on 16 vCPUs (AMD EPYC).", "vdW-DF2 relaxation, 2 runs (86 atoms): 581 to 612 s each on 16 vCPUs (AMD EPYC).", "vdW-DF2 single point, 2 runs (86 atoms): 92 to 117 s each on 16 vCPUs (AMD EPYC, Intel Xeon)."]}